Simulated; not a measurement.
{"material": "amorphous SiO₂/largely crystalline HfO₂ with an oxide layer of 75% Tb and 25% Sc", "family": "dipole layers between amorphous silica and largely crystalline hafnia", "design": {"dopant": "Sc", "codopant": "Tb", "share": 75}, "added_cations_1e14_per_cm2": {"Sc": 1.81, "Tb": 5.44}, "method": "Learned potentials made this structure. NEP89 quenched the two films, and PET-MAD relaxed them, and then, with every mass set to 25 u, melted the middle of the stack at 5000 K, held it at 3200 K for 4.5 ps, cooled it to 1400 K in 9 ps and then to 100 K, and relaxed it. r²SCAN in our DFT code at 500 eV (PAW, Γ point, dipole correction) then relaxed it for up to 12 steps, towards 0.12 eV/Å. Atoms tagged 0 stayed where the potentials put them, and those tagged 2 moved as one body. The undoped stacks' and crystalline oxides' values were calculated beforehand in our DFT code, with the same PAW files. A threshold shift is the vacuum step of a blank, which is the same stack with a layer of HfO₂, less this stack's. The learned potential is poor for open 4f shells, so it melted Y in place of Tb, and only the DFT relaxation tells the two apart. There Tb is trivalent, with its 4f electrons held in the core, so their levels are left out of the gap.", "check_against_measurements": "This method missed its check: for six elements, differences between mean shifts were 0.32 V off, where 0.25 was allowed and predicting no change gives 0.44. That supports a large change's direction, and not its size. The other quantities are unchecked. Measured with Sc alone, in other stacks: −0.05 V for a whole film of its oxide, with fixed charge taken out (Adachi et al., ECS Transactions 11(4), 157, 2007). No measured shift was compared for Tb.", "limits": "There is no silicon channel, gate metal or fixed charge, and the layer was put at the interface by hand. The potentials have no explicit long-range electrostatics. PET-MAD's energies favour large dipoles more than r²SCAN's do, so it probably exaggerates differences between layers. The slab's free faces can set its gap. The melt's height is fixed by an assumed volume for each oxide, which the added thickness mostly repeats.", "note": "This is one small glass. Its step scatters from glass to glass by 0.6 to 1.2 V, depending on the layer, so only the mean of many is a prediction. A state's shares are as our DFT code divides it among the atoms, and another division would give other shares.", "caution": "Some of these results are doubtful; see the notes after them.", "zero_of_the_shifts": "The blank only adds HfO₂ to HfO₂, which should shift nothing, yet its vacuum step lies 0.26 ± 0.05 V from that of the stack with no layer, for an unknown cause. So the zero of these shifts is unsure by about that much, and those from the blank were mostly more negative than the measured ones. This layer's mean shift is negative from the blank and positive from the stack with no layer, so the calculation doesn't show which way it moves a threshold.", "threshold_shift_of_all_cells_V": {"mean": -0.254, "standard_error": 0.078, "cells": 127, "mean_from_the_stack_with_no_layer": 0.014}, "r2SCAN": {"vacuum_step_hafnia_less_silica_eV": -1.143, "slab_gap_eV": 4.096, "highest_filled_state_shares": {"O": 0.95, "Si": 0.01, "Hf": 0.01, "Tb": 0.02, "Sc": 0.0}, "lowest_empty_state_shares": {"O": 0.39, "Si": 0.0, "Hf": 0.61, "Tb": 0.0, "Sc": 0.0}, "threshold_shift_V": -0.446, "largest_force_left_eV_per_angstrom": 0.052, "dopants": {"Sc": {"effective_coordination_number": 4.25, "oxygen_bond_angstrom": 2.069, "share_of_its_oxygens_on_Si": 0.3, "share_of_its_oxygens_on_Hf": 0.6}, "Tb": {"effective_coordination_number": 5.33, "oxygen_bond_angstrom": 2.285, "share_of_its_oxygens_on_Si": 0.33, "share_of_its_oxygens_on_Hf": 0.63}}, "Si_O_Si_bridges": 44, "oxygens_on_one_Si": 8, "O_O_bonds": 0}, "structure_from_the_learned_potentials": {"cell_angstrom": [10.5, 10.5, 29.0], "elements": "O Si O O Si O O O O O O O Si Si O O Si Si O O Si O O O O O O Si Si O Si Si O Si Si Si O Si O O O Si Si O O O O O Si Si O O Si Si O O O O O O Si O O O O Si O O O O Si O O O O Hf O O Hf O O O O O O O Hf O O O O O O Hf O O O O Hf O O O Hf Hf O O Hf Hf O O O O O O O O Hf O Hf O Hf Hf O Hf O Hf O Hf O Hf Hf O Hf O O Hf O Hf Hf O O Hf O Hf Tb Tb O O O Tb Tb O O O O O Tb Sc O O Tb Sc O O", "tags": "11101010001001110000010010011111101100010101111100010010000101001011001012222211221111222121212211221211112221111112122212222121211121212221121111111111111111111111", "positions_angstrom": [[2.193, 4.722, 10.296], [2.212, 7.964, 12.053], [2.238, 1.522, 14.149], [10.174, 3.996, 5.24], [8.712, 4.131, 12.146], [6.128, 1.006, 5.718], [5.794, 1.505, 10.29], [4.032, 7.667, 8.341], [0.287, 7.834, 7.556], [8.171, 8.088, 7.905], [8.173, 4.349, 13.674], [9.475, 1.37, 5.631], [5.433, 10.312, 6.612], [3.554, 4.093, 9.58], [10.045, 8.709, 9.847], [10.423, 0.822, 10.54], [9.619, 8.668, 8.306], [2.504, 10.096, 6.874], [2.319, 4.42, 5.618], [2.261, 8.677, 6.072], [0.765, 8.012, 6.011], [6.761, 6.821, 9.95], [1.303, 0.606, 6.501], [10.314, 9.224, 5.401], [2.073, 3.568, 12.546], [5.412, 8.695, 6.295], [7.575, 3.194, 5.542], [1.436, 4.852, 11.77], [4.219, 1.17, 10.5], [4.917, 4.804, 10.24], [8.757, 8.722, 13.258], [9.363, 2.078, 10.266], [10.001, 3.551, 9.709], [4.936, 7.294, 7.037], [6.18, 5.656, 10.966], [3.089, 2.347, 13.029], [6.409, 2.52, 7.844], [6.594, 1.3, 8.905], [6.242, 6.45, 7.484], [3.525, 2.449, 9.729], [8.523, 5.543, 8.464], [10.247, 9.769, 11.063], [10.264, 0.127, 6.285], [8.153, 1.407, 9.399], [4.44, 3.049, 13.514], [6.734, 9.836, 17.924], [9.264, 7.22, 13.099], [9.686, 9.514, 14.389], [9.132, 2.937, 5.948], [0.816, 5.0, 5.872], [6.099, 10.469, 8.095], [2.824, 7.975, 10.552], [6.217, 2.586, 6.219], [9.75, 4.507, 8.338], [3.519, 1.206, 11.943], [9.269, 3.171, 7.552], [0.504, 5.069, 7.47], [4.152, 6.164, 6.161], [0.719, 6.55, 5.308], [4.253, 10.066, 10.126], [3.755, 4.588, 6.391], [7.209, 8.812, 13.799], [2.544, 9.824, 8.466], [3.454, 4.271, 7.955], [8.901, 9.666, 11.927], [7.463, 6.754, 8.477], [7.501, 4.691, 11.184], [8.859, 2.561, 11.738], [3.888, 0.28, 6.471], [4.923, 3.544, 5.893], [3.469, 8.85, 9.37], [9.679, 10.195, 7.748], [1.404, 0.529, 19.25], [2.714, 2.498, 21.74], [10.488, 2.49, 21.935], [4.118, 7.74, 22.23], [2.746, 0.741, 23.691], [7.998, 0.742, 23.691], [10.359, 4.292, 18.406], [3.823, 7.662, 20.092], [10.482, 5.986, 21.939], [7.992, 4.241, 23.706], [5.785, 8.256, 15.873], [3.984, 2.263, 18.077], [6.714, 7.849, 19.612], [3.834, 6.118, 17.803], [9.365, 4.237, 22.23], [2.742, 4.238, 23.701], [0.308, 0.735, 23.75], [1.444, 7.886, 19.137], [2.706, 5.984, 21.743], [8.844, 4.217, 20.069], [7.956, 5.984, 21.745], [7.852, 6.155, 19.655], [7.965, 2.5, 21.745], [10.489, 9.485, 21.931], [9.194, 2.537, 18.251], [6.358, 5.428, 18.538], [1.456, 2.489, 23.322], [7.995, 7.738, 23.696], [1.277, 5.733, 17.693], [5.554, 7.744, 23.76], [2.688, 6.038, 15.938], [10.351, 0.818, 17.86], [3.998, 9.634, 18.159], [9.14, 7.803, 20.166], [4.118, 4.241, 22.23], [6.707, 2.492, 23.327], [5.235, 9.489, 21.938], [4.348, 6.243, 14.793], [9.782, 3.959, 16.28], [1.316, 5.08, 14.897], [9.32, 6.044, 18.293], [3.854, 4.236, 19.831], [1.203, 2.704, 17.92], [0.304, 7.738, 23.755], [5.0, 4.105, 17.675], [5.558, 0.741, 23.753], [9.37, 7.736, 22.227], [5.551, 4.241, 23.759], [7.984, 9.45, 19.601], [4.124, 0.743, 22.226], [2.743, 7.738, 23.698], [6.702, 5.99, 23.33], [5.239, 2.493, 21.937], [7.86, 2.286, 19.737], [5.232, 5.992, 21.944], [2.636, 9.438, 19.629], [2.713, 9.488, 21.742], [2.582, 5.999, 19.48], [0.055, 7.556, 17.536], [9.535, 9.387, 17.981], [1.455, 9.485, 23.322], [9.172, 0.718, 20.019], [7.965, 9.488, 21.743], [2.538, 2.52, 19.514], [0.301, 4.236, 23.756], [9.375, 0.737, 22.225], [6.705, 9.49, 23.324], [3.856, 0.787, 20.15], [6.291, 3.918, 16.086], [1.451, 5.985, 23.326], [0.931, 0.618, 16.263], [5.271, 0.72, 18.616], [5.291, 7.806, 17.986], [1.329, 9.78, 14.623], [3.125, 8.469, 13.306], [1.514, 7.876, 16.052], [8.56, 0.98, 16.347], [1.563, 2.958, 15.743], [7.919, 9.32, 15.974], [1.301, 4.313, 19.866], [9.167, 7.385, 16.082], [3.388, 4.105, 16.313], [6.618, 0.658, 20.095], [5.734, 6.225, 12.424], [5.689, 4.579, 14.09], [5.253, 7.887, 14.013], [6.501, 2.513, 18.245], [1.002, 9.169, 12.01], [9.728, 5.775, 14.623], [8.065, 2.841, 16.492], [1.743, 6.4, 12.265], [10.281, 4.764, 12.087]]}, "structure_after_r2SCAN": {"cell_angstrom": [10.5, 10.5, 29.0], "elements": "O Si O O Si O O O O O O O Si Si O O Si Si O O Si O O O O O O Si Si O Si Si O Si Si Si O Si O O O Si Si O O O O O Si Si O O Si Si O O O O O O Si O O O O Si O O O O Si O O O O Hf O O Hf O O O O O O O Hf O O O O O O Hf O O O O Hf O O O Hf Hf O O Hf Hf O O O O O O O O Hf O Hf O Hf Hf O Hf O Hf O Hf O Hf Hf O Hf O O Hf O Hf Hf O O Hf O Hf Tb Tb O O O Tb Tb O O O O O Tb Sc O O Tb Sc O O", "tags": "11101010001001110000010010011111101100010101111100010010000101001011001012222211221111222121212211221211112221111112122212222121211121212221121111111111111111111111", "positions_angstrom": [[2.148, 4.703, 10.286], [2.111, 7.964, 12.002], [2.111, 1.484, 14.072], [10.174, 3.996, 5.24], [8.614, 4.124, 12.098], [6.128, 1.006, 5.718], [5.776, 1.503, 10.285], [4.032, 7.667, 8.341], [0.287, 7.834, 7.556], [8.171, 8.088, 7.905], [8.044, 4.349, 13.612], [9.475, 1.37, 5.631], [5.433, 10.312, 6.612], [3.516, 4.089, 9.571], [10.044, 8.692, 9.841], [10.417, 0.831, 10.528], [9.619, 8.668, 8.306], [2.504, 10.096, 6.874], [2.319, 4.42, 5.618], [2.261, 8.677, 6.072], [0.765, 8.012, 6.011], [6.745, 6.841, 9.936], [1.303, 0.606, 6.501], [10.314, 9.224, 5.401], [1.921, 3.532, 12.514], [5.412, 8.695, 6.295], [7.575, 3.194, 5.542], [1.333, 4.844, 11.734], [4.197, 1.158, 10.471], [4.864, 4.822, 10.215], [8.572, 8.762, 13.116], [9.35, 2.078, 10.255], [9.999, 3.546, 9.704], [4.936, 7.294, 7.037], [6.126, 5.674, 10.917], [2.961, 2.308, 12.96], [6.409, 2.52, 7.844], [6.594, 1.3, 8.905], [6.242, 6.45, 7.484], [3.515, 2.447, 9.707], [8.523, 5.543, 8.464], [10.176, 9.782, 11.029], [10.264, 0.127, 6.285], [8.15, 1.398, 9.389], [4.302, 3.021, 13.439], [6.496, 9.908, 17.776], [9.07, 7.261, 12.929], [9.49, 9.548, 14.255], [9.132, 2.937, 5.948], [0.816, 5.0, 5.872], [6.099, 10.469, 8.095], [2.752, 7.991, 10.52], [6.217, 2.586, 6.219], [9.75, 4.507, 8.338], [3.421, 1.175, 11.877], [9.269, 3.171, 7.552], [0.504, 5.069, 7.47], [4.152, 6.164, 6.161], [0.719, 6.55, 5.308], [4.266, 10.048, 10.11], [3.755, 4.588, 6.391], [7.024, 8.858, 13.632], [2.544, 9.824, 8.466], [3.454, 4.271, 7.955], [8.774, 9.72, 11.798], [7.463, 6.754, 8.477], [7.414, 4.667, 11.124], [8.812, 2.554, 11.719], [3.888, 0.28, 6.471], [4.923, 3.544, 5.893], [3.46, 8.845, 9.362], [9.679, 10.195, 7.748], [1.156, 0.582, 19.102], [2.449, 2.56, 21.58], [10.224, 2.552, 21.775], [3.854, 7.802, 22.07], [2.482, 0.804, 23.531], [7.733, 0.804, 23.531], [10.129, 4.352, 18.256], [3.575, 7.721, 19.936], [10.217, 6.049, 21.779], [7.727, 4.303, 23.546], [5.584, 8.35, 15.726], [3.726, 2.306, 17.922], [6.484, 7.912, 19.464], [3.598, 6.167, 17.66], [9.1, 4.299, 22.07], [2.477, 4.301, 23.541], [0.043, 0.797, 23.59], [1.21, 7.947, 18.975], [2.441, 6.046, 21.583], [8.604, 4.279, 19.917], [7.691, 6.047, 21.585], [7.617, 6.214, 19.502], [7.7, 2.563, 21.585], [10.224, 9.547, 21.771], [8.937, 2.617, 18.093], [6.119, 5.487, 18.405], [1.191, 2.552, 23.162], [7.73, 7.8, 23.536], [1.045, 5.786, 17.533], [5.289, 7.807, 23.6], [2.489, 6.084, 15.797], [10.094, 0.89, 17.713], [3.753, 9.693, 18.01], [8.903, 7.87, 20.002], [3.853, 4.303, 22.07], [6.442, 2.555, 23.167], [4.97, 9.551, 21.778], [4.183, 6.266, 14.682], [9.598, 4.011, 16.132], [1.144, 5.126, 14.737], [9.087, 6.103, 18.142], [3.622, 4.29, 19.666], [0.952, 2.749, 17.778], [0.039, 7.8, 23.595], [4.764, 4.153, 17.553], [5.293, 0.803, 23.593], [9.105, 7.798, 22.067], [5.286, 4.303, 23.599], [7.738, 9.513, 19.442], [3.859, 0.805, 22.066], [2.478, 7.8, 23.538], [6.437, 6.052, 23.17], [4.974, 2.556, 21.777], [7.607, 2.355, 19.577], [4.967, 6.055, 21.784], [2.391, 9.499, 19.475], [2.448, 9.55, 21.582], [2.343, 6.061, 19.322], [-0.182, 7.61, 17.395], [9.3, 9.443, 17.823], [1.19, 9.547, 23.162], [8.919, 0.79, 19.851], [7.7, 9.55, 21.583], [2.29, 2.562, 19.355], [0.036, 4.299, 23.596], [9.11, 0.799, 22.065], [6.44, 9.552, 23.164], [3.607, 0.844, 19.994], [6.09, 3.992, 15.98], [1.186, 6.047, 23.166], [0.694, 0.662, 16.139], [5.029, 0.778, 18.47], [5.056, 7.863, 17.839], [1.148, 9.802, 14.519], [3.026, 8.47, 13.242], [1.296, 7.91, 15.906], [8.35, 1.047, 16.204], [1.349, 3.0, 15.594], [7.706, 9.387, 15.827], [1.068, 4.369, 19.714], [8.947, 7.437, 15.933], [3.171, 4.152, 16.183], [6.367, 0.719, 19.949], [5.656, 6.269, 12.349], [5.521, 4.611, 13.982], [5.092, 7.92, 13.889], [6.236, 2.575, 18.11], [0.9, 9.164, 11.998], [9.564, 5.836, 14.501], [7.868, 2.916, 16.314], [1.631, 6.406, 12.2], [10.17, 4.787, 12.038]]}, "notes_on_the_results": {"known_limit": "Where our DFT code holds a lanthanide's 4f shell in the core, it uses pslibrary's PAW files with an added f projector. That projector was set by agreement with VASP, so a repeat in VASP isn't wholly independent. "}, "run_times": ["melt and quench of 2 cells with the learned potential PET-MAD, 64 runs (164 atoms): 1,965 to 4,419 s each on 4 vCPUs (AMD EPYC, Intel Xeon).", "r²SCAN relaxation in our DFT code, 128 runs (164 atoms): 109 to 863 s each on 16 vCPUs (AMD EPYC, Intel Xeon).", "HSE06 single point in our DFT code, 4 runs (164 atoms): 542 to 845 s each on 16 vCPUs (AMD EPYC, Intel Xeon)."]}